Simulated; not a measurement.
{"formula": "Pd7AgAu4", "space_group": "P-1", "property": "relaxed structure and formation energy", "method": {"name": "r²SCAN", "program": "dft", "known_error": "On alloys and other crystals with few anions or none in our tests, it missed measured formation enthalpies by 0.05 eV per atom and volumes by 1.5% on average. Its competing phases and elements may have used any of our builds. Put on one zero, their energies agreed within 0.13 meV per atom in nine of ten, but about one magnetic run in fifty ended in another state."}, "notes": ["A learned potential took the relaxation's first steps, and DFT finished it. No distortion of lower symmetry was looked for, except any that an order of spins or orbitals brings, so the crystal may be unstable against one.", "The values with spin–orbit coupling rest on a further run, with no atom moved and the spins started along c. All the others leave it out.", "The hull is built from a list of measured and predicted phases of these elements, in the same method. Most of those were relaxed by a learned potential and then loosely by DFT, which in a few left the potential's cell as it was.", "In our tests the cohesive energies of 22 transition metals missed by 0.4 eV per atom on average, and a compound carries its elements' errors in proportion.", "The states at the Fermi level are averaged over about 0.1 eV.", "A label such as Pd1 counts that element's sites, in the structure's order.", "The formation energy is relative to fcc Pd (ferromagnetic in r²SCAN, unlike the real metal; the moments lower that metal by about 10 meV per Pd atom), fcc Ag and fcc Au.", "Our list of phases has no other structure of this formula, so none was compared."], "caution": "Some of these results are doubtful; see the notes after them.", "values": {"formation_energy_eV_per_atom": -0.081, "energy_above_hull_meV_per_atom": 10, "cohesive_energy_eV_per_atom": 3.85, "band_gap_eV": 0.0, "states_at_fermi_level_per_eV_per_atom": 0.87, "unenhanced_sommerfeld_coefficient_mJ_per_K2_per_mol_of_atoms": 2.04, "density_g_per_cm3": 14.24, "volume_Å3_per_atom": 15.95, "magnetic_order": "ferromagnetic", "kind_of_order_is_decided_in_this_method": false, "net_moment_μB_per_formula_unit": 0.39, "formation_energy_with_spin_orbit_eV_per_atom": -0.089, "band_gap_with_spin_orbit_eV": 0.0, "dimensions_of_bonding": 3, "is_polar": false, "nearest_neighbours_Å": {"Pd–Au": 2.8, "Pd–Pd": 2.8, "Pd–Ag": 2.81}, "neighbours": {"Pd1": "4 Au (2 at 2.81 and 2 at 2.83 Å), 2 Ag at 2.81 Å and 6 Pd (2 at 2.82 and 4 at 2.83 Å) [cuboctahedron]", "Pd2 and Pd3": "6 Au at 2.80 to 2.87 Å, 1 Ag at 2.81 to 2.82 Å and 5 Pd at 2.80 to 2.86 Å [cuboctahedron]", "Pd4": "7 Pd (1 at 2.80, 3 at 2.81 and 3 at 2.83 Å), 3 Au (1 at 2.80, 1 at 2.82 and 1 at 2.83 Å) and 2 Ag at 2.82 and 2.84 Å [cuboctahedron]", "Ag": "10 Pd (4 at 2.81, 4 at 2.82 and 2 at 2.84 Å) and 2 Au at 2.82 Å [cuboctahedron]", "Au1": "9 Pd at 2.80 to 2.87 Å and 3 Au (2 at 2.84 and 1 at 2.85 Å) [cuboctahedron]", "Au2": "8 Pd at 2.81 to 2.85 Å, 1 Ag at 2.82 Å and 3 Au (2 at 2.84 and 1 at 2.85 Å) [cuboctahedron]"}, "lowest_mixture_of_other_formulas": [{"formula": "PdAu", "space_group": "I4_1/amd", "share_of_atoms": 0.333, "formation_energy_eV_per_atom": -0.111, "structure_is_from": "our own calculations"}, {"formula": "Pd3Au", "space_group": "Pm-3m", "share_of_atoms": 0.333, "formation_energy_eV_per_atom": -0.055, "structure_is_from": "the Materials Project"}, {"formula": "Pd2AgAu", "space_group": "Imma", "share_of_atoms": 0.333, "formation_energy_eV_per_atom": -0.104, "structure_is_by_analogy": true}], "energy_above_that_mixture_meV_per_atom": 10}, "structure": {"cell": {"a": 4.907, "b": 5.627, "c": 7.462, "alpha": 100.71, "beta": 108.67, "gamma": 90.16}, "sites": [["Pd", "1a", 0, 0, 0], ["Pd", "2i", 0.1684, 0.4168, 0.6681], ["Pd", "2i", 0.3325, 0.8328, 0.3313], ["Pd", "2i", 0.4996, 0.7502, 0.0013], ["Ag", "1c", 0, 0.5, 0], ["Au", "2i", 0.169, 0.9196, 0.6694], ["Au", "2i", 0.3325, 0.3338, 0.3318]], "relaxed_in": "r²SCAN", "before_relaxation": {"source": "a calculated one from the Alexandria database", "space_group": "P-1", "cell": {"a": 4.955, "b": 5.694, "c": 7.539, "alpha": 100.71, "beta": 108.86, "gamma": 90.17}, "sites": [["Pd", "1a", 0, 0, 0], ["Pd", "2i", 0.1689, 0.4168, 0.6685], ["Pd", "2i", 0.3326, 0.8331, 0.3316], ["Pd", "2i", 0.4994, 0.7501, 0.0017], ["Ag", "1c", 0, 0.5, 0], ["Au", "2i", 0.1691, 0.9194, 0.6694], ["Au", "2i", 0.3324, 0.3338, 0.3322]]}}, "notes_on_the_results": {"notes": ["Its moments are too faint for the states to be ranked, so the kind of order isn't decided.", "DFT often gives a metal weak moments that the real one lacks, so this one's may not be real.", "Its states at the Fermi level have no value with spin–orbit coupling, since the ground state and the further runs with it and without it don't all have the same net moment, which may or may not be the coupling's doing.", "The moments vanish in a run with spin–orbit coupling, so the magnetic order that is given may exist only without it."]}, "run_times": {"relaxation_and_ground_state": ["The learned potential PET-MAD, first guess at the structure, which DFT may not use (12 atoms): 12 s on 4 vCPUs (AMD EPYC).", "r²SCAN single point (12 atoms, 48 k-points, spin-polarised): 21 s on 4 vCPUs (AMD EPYC).", "r²SCAN single point, 13 runs (12 atoms): from 13 s (200 k-points, light settings) to 39 s (480 k-points, spin-polarised) on 16 vCPUs, summing to 5.1 min.", "r²SCAN relaxation (12 atoms, 240 k-points, spin-polarised, 5 steps): 2.3 min on 16 vCPUs (Intel Xeon).", "r²SCAN single point with band energies, 2 runs (12 atoms, 480 k-points, spin-polarised): 1.9 min (bands at 332 k-points) and 1.9 min (bands at 333 k-points) on 16 vCPUs (Intel Xeon).", "r²SCAN single point with density of states (12 atoms, 96 k-points, 768-point k-mesh for the density of states, spin-polarised): 21 s on 16 vCPUs (AMD EPYC).", "r²SCAN+SOC single point with density of states (12 atoms, 96 k-points, 768-point k-mesh for the density of states): 2.1 min on 16 vCPUs (AMD EPYC).", "Together these used 3.7 vCPU-hours."]}}